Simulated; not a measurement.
{"formula": "Li3Sc(BO3)2", "space_group": "P2_1/c", "property": "Seebeck coefficient against doping and temperature", "of": {"carriers": "electrons"}, "method": {"name": "Boltzmann equation at a constant relaxation time, on r²SCAN's bands with spin–orbit coupling", "program": "The DFT code and BoltzTraP2 26.3.1", "known_error": "In our only tests with gaps over 1 eV in r²SCAN, on three oxides and TiCoSb, whose gaps reach 2.2 eV, it fell short of all 14 measured coefficients, typically by a third. Our checks add no k-points between the lines that a note describes, so a value can occasionally be off by several times what they show, above all where many bands cross near an edge, as in a supercell."}, "notes": ["Each mass is that of one parabolic band with as many electrons and the same conductivity or Seebeck coefficient.", "The values without an axis are for grains of all orientations side by side. In so low a symmetry the axes are the conductivity's principal ones, which are found anew at each doping and temperature.", "While one sign of carrier conducts, the coefficient depends on how the relaxation time changes with energy, and not on its length. The second set of values has scattering in proportion to the density of states, which in doped crystals missed measurements by more, nearly always falling short, and sometimes had the wrong sign.", "Doping only moves the Fermi level in the static crystal's bands, which is crude at 10²¹ per cm³. Phonon drag and polarons are left out, and whether the crystal can be so doped or so heated isn't calculated.", "The remaining notes are on the crystal's structure and ground state.", "The gap in r²SCAN is typically 20 to 30% too narrow, by our tests."], "caution": "Some of these results are doubtful; see the notes after them.", "values": {"net_doping_per_cm3": [1e+18, 1e+19, 1e+20, 1e+21], "seebeck_coefficient_microvolt_per_K": {"300 K": [-643, -445, -256, -101], "600 K": [-748, -549, -353, -166], "900 K": [-802, -604, -406, -212]}, "seebeck_coefficient_with_scattering_by_density_of_states_microvolt_per_K": {"300 K": [-543, -347, -163, -35], "600 K": [-666, -468, -272, -93], "900 K": [-735, -537, -339, -147]}, "seebeck_coefficient_by_axis_microvolt_per_K": {"best conducting": {"300 K": [-660, -463, -273, -112], "600 K": [-755, -557, -360, -169], "900 K": [-803, -605, -406, -210]}, "second": {"300 K": [-635, -438, -250, -98], "600 K": [-745, -546, -350, -165], "900 K": [-802, -604, -406, -212]}, "third": {"300 K": [-606, -408, -217, -52], "600 K": [-722, -524, -328, -154], "900 K": [-800, -601, -404, -217]}}, "conductivity_over_relaxation_time_1e18_per_ohm_m_s": {"300 K": [0.011, 0.11, 1.1, 8.2], "600 K": [0.0066, 0.065, 0.64, 5.3], "900 K": [0.0038, 0.038, 0.37, 3.3]}, "conductivity_over_relaxation_time_by_axis_1e18_per_ohm_m_s": {"best conducting": {"300 K": [0.017, 0.17, 1.7, 14], "600 K": [0.011, 0.11, 1.1, 9.2], "900 K": [0.0065, 0.065, 0.64, 5.7]}, "second": {"300 K": [0.011, 0.11, 1.0, 7.5], "600 K": [0.0061, 0.061, 0.6, 4.9], "900 K": [0.0035, 0.035, 0.35, 3.1]}, "third": {"300 K": [0.006, 0.059, 0.54, 2.7], "600 K": [0.0025, 0.025, 0.24, 1.8], "900 K": [0.0014, 0.014, 0.14, 1.2]}}, "fermi_level_above_the_conduction_band_bottom_eV": {"300 K": [-0.12, -0.06, 0.0, 0.09], "600 K": [-0.33, -0.21, -0.09, 0.04], "900 K": [-0.57, -0.39, -0.21, -0.03]}, "conductivity_mass_in_electron_masses": {"300 K": [2.5, 2.5, 2.6, 3.4], "600 K": [4.3, 4.3, 4.4, 5.3], "900 K": [7.4, 7.4, 7.5, 8.5]}, "seebeck_mass_in_electron_masses": {"300 K": [3.2, 3.2, 3.3, 3.6], "600 K": [3.6, 3.6, 3.6, 3.6], "900 K": [3.6, 3.6, 3.6, 3.5]}, "highest_power_factor_over_relaxation_time_1e10_W_per_m_K2_s": {"300 K": 9.6, "600 K": 15, "900 K": 15}, "doping_at_that_power_factor_per_cm3": {"300 K": 4e+20, "600 K": 8e+20, "900 K": 1e+21}, "seebeck_coefficient_at_that_power_factor_microvolt_per_K": {"300 K": -150, "600 K": -184, "900 K": -212}, "gap_of_these_bands_eV": 5.28}, "structure": {"cell": {"a": 4.764, "b": 5.928, "c": 9.383, "beta": 119.84}, "sites": [["Li", "2a", 0, 0, 0], ["Li", "4e", 0.3128, 0.2509, 0.2965], ["Sc", "2c", 0, 0, 0.5], ["B", "4e", 0.3908, 0.6931, 0.3757], ["O", "4e", 0.1224, 0.7357, 0.3898], ["O", "4e", 0.3072, 0.2477, 0.4966], ["O", "4e", 0.3709, 0.5832, 0.2412]], "relaxed_in": "r²SCAN", "starting_structure": "a measured one from the Crystallography Open Database"}, "ground_state": {"method": "r²SCAN", "program": "dft", "energy_above_hull_meV_per_atom": 0, "magnetic_order": "none"}, "notes_on_the_results": {"notes": ["The bands have a gap of 5.28 eV, against a gap of 5.28 eV without spin–orbit coupling.", "Within 0.3 eV of their bottom, the conduction bands have minima at Γ (one valley), at the zone-boundary point k = (0.5, 0, 0) (one valley, 0.03 eV higher), at the zone-boundary point k = (0, 0.5, 0.5) (one valley, 0.18 eV higher), at Γ (one valley, 0.20 eV higher) and further off at other points. Here k is in the reciprocal axes of the conventional cell. Valleys with a barrier of under 15 meV between them count as one. Where two bands cross, the interpolation can make the crossing look like a valley.", "The sums count the calculated bands' states within 1.2 eV of the band edges, with BoltzTraP2's limit on the Fermi function's argument (fd._FD_XMAX) set to 60. For the second set, our script finds the mean squared velocity at each energy in bins of 0.005 meV, on up to eight randomly shifted k-meshes.", "BoltzTraP2 interpolated the bands from 562 k-points that symmetry leaves distinct, and misses further points near the edges by about 1 meV. The crystal's lattice planes lie up to 8.1 Å apart, so each k-point near a band edge was put on a line of 12 across the zone, at right angles to those planes. As a check, the sums were repeated with lines of half as many, and with a Fourier series that is smoother from one line to the next, each time with other random shifts. That changes the given tables of Seebeck coefficients and conductivities by 1% or less, with a coefficient's size taken as at least 86 μV/K and at most 500.", "The highest power factor is sought among the dopings of 10¹⁷ to 10²¹ per cm³ that give the coefficient the carriers' own sign, and leave the Fermi level within 0.5 eV of the gap. At 900 K it is still rising at one of those limits."]}, "run_times": {"this_property": ["r²SCAN+SOC single point with band energies, 2 runs (24 atoms, 40 k-points): 16 s (bands at 57 k-points) and 42 s (bands at 148 k-points) on 16 vCPUs (Intel Xeon).", "r²SCAN+SOC single point with band energies, 2 runs (24 atoms, 40 k-points): 60 s (bands at 198 k-points) and 1.7 min (bands at 197 k-points) on 16 vCPUs (Intel Xeon).", "BoltzTraP2, band interpolation and Boltzmann transport, 3 runs (24 atoms, 19 bands): from 28 s to 37 s (both of those: 562 irreducible k-points) on 4 vCPUs (AMD EPYC), summing to 95 s.", "BoltzTraP2, band interpolation and search for valleys (24 atoms, 19 bands, 173 irreducible k-points): 2 s on 4 vCPUs (AMD EPYC).", "Together these used 65 vCPU-minutes."]}}